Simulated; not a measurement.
{"formula": "Dy2Ti2O7", "space_group": "Fd-3m", "property": "band gap", "method": {"name": "HSE06, without phonons or spin–orbit coupling", "program": "our DFT code"}, "notes": ["Real 4f levels can lie within the gap, and absorb light below it.", "The remaining notes are on the crystal's structure and ground state.", "A real form can lie above another if it is made at high pressure or temperature. DFT can also misrank two forms, as r²SCAN puts rutile above anatase, and hcp Co above bcc.", "Dy is calculated as trivalent, with its 4f electrons held in the core, so their moment and levels are left out. Its PAW file is pslibrary's, regenerated with an added f projector that was set by agreement with VASP."], "structure": {"origin_choice": 2, "cell": {"a": 10.085}, "sites": [["Dy", "16c", 0, 0, 0], ["Ti", "16d", 0.5, 0.5, 0.5], ["O", "8a", 0.125, 0.125, 0.125], ["O", "48f", 0.4199, 0.125, 0.125]], "relaxed_in": "r²SCAN", "starting_structure": "a calculated one from the Materials Project"}, "values": {"band_gap_eV": 4.49, "gap_type": "indirect, but nearly direct", "valence_top_at": "X", "conduction_bottom_at": "Γ", "least_direct_gap_eV": 4.5, "least_direct_gap_at": "Γ"}, "ground_state": {"method": "r²SCAN", "program": "our DFT code", "energy_above_hull_meV_per_atom": 14, "band_gap_eV": 3.27, "magnetic_order_without_4f_moments": "none"}, "notes_on_the_results": {"notes": ["The remaining notes are on the crystal's structure and ground state.", "The crystal lies 14 meV per atom above another structure of this formula, one from the Materials Project in space group P2_1."], "on_the_method": {"known_error": "In our tests on 35 oxides of early transition metals to which it gave over 4 eV, HSE06's gap was always wider than the measured one, mostly an edge of absorption, by 1.0 eV on average."}}, "run_times": {"this_property": ["Our DFT code, HSE06 single point with band energies (22 atoms, 3×3×3 k-mesh, bands at 5 k-points): 1.8 min on 16 vCPUs (AMD EPYC)."]}}